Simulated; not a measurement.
{"formula": "C13H20BrNO2", "space_group": "P-1", "property": "orbital make-up of the electronic states", "method": {"name": "r²SCAN+rVV10, with Löwdin's projections of the states", "program": "our DFT code", "known_error": "In our tests on 61 crystals, our DFT code and VASP agreed within 0.05 eV on a centre and 1 point on a share nine times in ten, but another choice of orbitals often changes a share by 10 to 60% of itself, and typically moves a centre by 0.1 eV, or by 0.3 for an early metal's d and 0.7 for a metal's p."}, "notes": ["Our DFT code projects the states on free atoms' orbitals, made orthogonal by Löwdin's method, and our own script averages over energy, so counts and shares are approximate.", "A shell's centre is the mean energy of the middle 80% of its filled states, over all its element's atoms, and its marks are the means around their 10% and 90% points. Its count includes its share of the bonds, so a formally empty shell has one too.", "What a shell has below the lowest energy that is counted, as in the 2s bands of N, O and F, is left out, so its count can be short.", "Energies are from the valence-band top, and states are counted down to −12 eV. A shell may have gaps between its marks, so its centre is a mean and needn't be a level. Weight in a distant band can pull a mark far out, and the centre too.", "The shares of the highest filled and the lowest empty state are means over any states that are degenerate with them. Those within 0.3 eV can differ, since a flatter band nearby can outweigh that state.", "The rest of the states lies in shells that aren't named, such as most elements' outer s, or in no orbital, as between the atoms.", "These states are calculated without spin–orbit coupling, which would split Br 4p.", "The remaining notes are on the crystal's structure and ground state.", "In a crystal of molecules, the gap in r²SCAN+rVV10 was typically 35 to 45% narrower than by G₀W₀ in our tests."], "structure": {"cell": {"a": 7.396, "b": 6.877, "c": 13.819, "alpha": 88.44, "beta": 80.31, "gamma": 74.57}, "sites": [["C", "2i", 0.0187, 0.2183, 0.2554], ["C", "2i", 0.0233, 0.2153, 0.081], ["C", "2i", 0.0369, 0.2428, 0.4368], ["C", "2i", 0.0554, 0.2516, 0.6092], ["C", "2i", 0.0514, 0.7397, 0.4649], ["C", "2i", 0.0841, 0.7451, 0.639], ["C", "2i", 0.2336, 0.2185, 0.4137], ["C", "2i", 0.2208, 0.909, 0.8113], ["C", "2i", 0.2508, 0.2281, 0.5857], ["C", "2i", 0.2327, 0.5414, 0.817], ["C", "2i", 0.3394, 0.2135, 0.488], ["C", "2i", 0.3778, 0.8647, 0.8729], ["C", "2i", 0.452, 0.0482, 0.879], ["H", "2i", 0.0148, 0.7335, 0.3147], ["H", "2i", 0.0621, 0.7585, 0.9774], ["H", "2i", 0.1081, 0.3226, 0.2376], ["H", "2i", 0.1118, 0.0645, 0.2463], ["H", "2i", 0.1085, 0.3236, 0.0767], ["H", "2i", 0.1129, 0.0607, 0.0781], ["H", "2i", 0.1158, 0.053, 0.8321], ["H", "2i", 0.1414, 0.44, 0.8178], ["H", "2i", 0.204, 0.7193, 0.4482], ["H", "2i", 0.3059, 0.2032, 0.3381], ["H", "2i", 0.2798, 0.9109, 0.7339], ["H", "2i", 0.3024, 0.5184, 0.8813], ["H", "2i", 0.335, 0.2207, 0.6437], ["H", "2i", 0.3289, 0.823, 0.9479], ["H", "2i", 0.3398, 0.1721, 0.9189], ["H", "2i", 0.3367, 0.5215, 0.7503], ["H", "2i", 0.41, 0.7976, 0.2086], ["H", "2i", 0.4904, 0.1992, 0.4697], ["H", "2i", 0.4307, 0.988, 0.079], ["H", "2i", 0.4951, 0.7376, 0.8415], ["O", "2i", 0.257, 0.7071, 0.6186], ["O", "2i", 0.4851, 0.8917, 0.2171], ["N", "2i", 0.1069, 0.7531, 0.8217], ["Br", "2i", 0.2329, 0.6366, 0.1354]], "relaxed_in": "r²SCAN+rVV10", "starting_structure": "a measured one from the Crystallography Open Database"}, "values": {"filled_shells": {"C 2p": {"electrons_per_atom": 2.9, "centre_eV": -4.81, "lower_mark_eV": -8.7, "upper_mark_eV": -1.3}, "H 1s": {"electrons_per_atom": 0.7, "centre_eV": -5.3, "lower_mark_eV": -9.2, "upper_mark_eV": -2.6}, "O 2p": {"electrons_per_atom": 4.7, "centre_eV": -3.38, "lower_mark_eV": -7.4, "upper_mark_eV": -0.5}, "N 2p": {"electrons_per_atom": 2.5, "centre_eV": -6.27, "lower_mark_eV": -8.9, "upper_mark_eV": -3.8}, "Br 4p": {"electrons_per_atom": 5.7, "centre_eV": -0.24, "lower_mark_eV": -0.7, "upper_mark_eV": -0.1}}, "shares_within_0.3_eV_of_the_valence_band_top_percent": {"Br 4p": 78, "C 2p": 15, "O 2p": 5, "H 1s": 1, "the rest": 1}, "shares_within_0.3_eV_of_the_conduction_band_bottom_percent": {"C 2p": 74, "O 2p": 18, "H 1s": 3, "the rest": 4}, "shares_of_the_highest_filled_state_percent": {"Br 4p": 87, "C 2p": 6, "O 2p": 4, "H 1s": 1, "the rest": 1}, "shares_of_the_lowest_empty_state_percent": {"C 2p": 73, "O 2p": 20, "H 1s": 3, "the rest": 4}}, "ground_state": {"method": "r²SCAN+rVV10", "program": "our DFT code", "energy_above_hull_meV_per_atom": 165, "magnetic_order": "none"}, "notes_on_the_results": {"notes": ["The remaining notes are on the crystal's structure and ground state.", "Its volume ends 7% smaller than in the measured structure from which it began. The calculation leaves out thermal and zero-point expansion."]}, "run_times": {"this_property": ["Our DFT code, r²SCAN+rVV10 single point with density of states (74 atoms, 48 k-points, 288-point k-mesh for the density of states): 1.9 min on 16 vCPUs (AMD EPYC)."]}}